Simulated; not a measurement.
{"film": "amorphous HfAl₂O₅", "guest": "Al", "charge": "+3", "method": "Plane-wave PAW DFT in our DFT code, at Γ, in fixed periodic cells with one added atom of the guest. Many starts were proposed by a learned potential, and r²SCAN found every structure here, with a cutoff of 330 eV, coarse grids and a held total spin. Energies are single points at those structures, with a free spin and the program's search for lower electronic states, in r²SCAN, r²SCAN+rVV10 and PBEsol at 570 eV, and in HSE06 and DD-PBE0 at 510 eV. (The cutoffs are smooth, and the program's warnings quote their upper ends, 10% higher.) Another method may prefer another site, spin or path than r²SCAN's. DD-PBE0 is PBE0 with 1/ε∞ of exact exchange, here 0.3. A full shell with a wide gap was tested for a magnetic state only in r²SCAN. There is no spin–orbit coupling, and no thermal or zero-point term. A cell's highest filled and lowest empty Kohn–Sham levels are given where they lie at the guest, shifted for its images, which can put them outside the gap.", "cells": "The film is modelled by 6 periodic cells, with no surface, which were chosen from 8 for a low energy and a wide gap. First the learned potential PET-MAD-S 1.6 quenched them from the melt at a median rate of about 70 K/ps, with springs to keep hot anions from pairing. r²SCAN, in an earlier build of our DFT code, then aged each by keeping whichever of over 100 local disturbances lowered it, and r²SCAN+rVV10 relaxed it to zero stress. This record uses 2 of them.", "check_against_measurements": "This film and charge haven't been checked. In the method's main check, which it missed, singly charged ions' barriers in SiO₂ and As₂Se₃ were about a quarter too low. Six looser comparisons were from 56% too low to 31% too high, and four disputed or doubtful measurements were missed by factors of 2 to 9.", "known_errors": "Cells' barriers scatter by a median 21% of their mean. A missed chain leaves a barrier too high, and a missed site too low. Searched twice as hard from another seed, 11 barriers under 2.8 eV moved by a mean of 7% (37% at worst). Higher ones are usually too high: 11 moved by a mean of 12% (39% at worst), mostly downwards. The RPA, at r²SCAN's structures, differed from 113 full shells' barriers by a mean of 4%, and VASP's r²SCAN from 14 barriers by 1%. In cells four times as large, 9 barriers at charge +1 moved by a mean of 1.4%, and 3 other saddles weren't found again. Real films have rarer and deeper traps, and other defects, than a few small cells do.", "film_alone": {"atoms_in_a_cell": {"Al": 28, "Hf": 14, "O": 70}, "density_g_per_cm3": 5.83, "r²SCAN_permittivity_at_Γ_as_a_median_of_three_cells": {"static": 13.56, "optical": 3.38}, "gap_at_Γ_eV": {"r²SCAN": 4.77, "r²SCAN+rVV10": 4.72, "PBEsol": 4.12, "HSE06": 5.89, "DD-PBE0": 7.15}}, "definitions": "A cell's barrier is the highest top on the lowest chain of hops found that takes the guest from its lowest site to a site at least 10 Å away, and counts from the lowest site. The search, in r²SCAN, pulled the guest from the low sites in many directions, ran elastic bands between some of them, converged the saddles that mattered, and relaxed to both sides of each. The other methods were run only at the first site and r²SCAN's one or two highest tops, so they can miss their own highest. It's that atom's own barrier, with no field and no other defect. The charge is the whole cell's, and the barrier has no correction for its images. The film's strain energy is that of its atoms as they stand, with the guest taken away, over the untouched film. Its lasting change compares the last site with the first, each emptied and relaxed. Two of the film's atoms count as bonded up to 0.33 Å over their covalent radii's sum, unless both are Si, Ge, B or P and they share two or more N, O or C neighbours. A bond is listed as broken or made only if their distance also changes by over 0.5 Å, and a metal's contacts with metals, Si or Ge aren't listed.", "this_charge's_mean_energy_over_the_stablest_at_mid-gap_eV": {"r²SCAN": 0.0, "HSE06": 0.0}, "methods_spread_percent_of_r²SCAN's": 5, "methods_agree_on_the_cells'_order": true, "rates": {"about": "log₁₀ of the rate a second of such a move, from each method's mean barrier, with an assumed prefactor of 10¹³ a second, no field, and the film and the charge unchanged. An error of 0.2 eV is 1.5 powers of ten at 400 °C.", "100 °C": {"r²SCAN": -43.6, "r²SCAN+rVV10": -44.1, "PBEsol": -41.0, "HSE06": -41.8, "DD-PBE0": -41.7, "r²SCAN's_slowest_and_fastest_cells": [-48.6, -38.5]}, "400 °C": {"r²SCAN": -18.4, "r²SCAN+rVV10": -18.7, "PBEsol": -16.9, "HSE06": -17.4, "DD-PBE0": -17.3, "r²SCAN's_slowest_and_fastest_cells": [-21.1, -15.6]}}, "by_cell": {"cell 1": {"search": "7 paths that a learned potential proposed, 385 pulls and 20 bands met 268 sites and 67 converged saddles, in 19,701 force calls, of which the last 4,392 gained little or nothing.", "r²SCAN": {"lowest_site": {"film's_bonds_changed": {"broken": {"Al–O": 10, "Hf–O": 4}, "made": {"Al–O": 2, "Hf–O": 6}}, "neighbours_Å": "O 1.73, O 1.77, O 1.78, O 1.83", "guest's_Bader_charge_e": 2.58, "cell's_moment_μB": 0, "film's_strain_energy_eV": 6.07, "atoms_within_3.6_Å_of_the_guest_xyz": "O 0.37 -1.68 -0.06; O 0.02 0.76 1.60; O -1.71 0.20 -0.45; O 1.14 0.88 -1.13; O 2.64 -0.11 0.60; O -0.36 2.69 -0.48; Al 0.65 2.64 1.06; Al 1.83 -2.15 0.87; O -0.28 -0.09 -3.04; O -1.95 -1.77 1.57; Al 2.89 0.69 -0.98; Al 2.00 0.30 2.49; Hf 0.06 2.05 -2.47; O 1.51 -1.49 2.47; Hf -2.29 2.37 -0.13; Al -1.21 1.42 2.90; Hf -0.97 -3.32 0.36; Hf -2.31 -0.27 -2.61; O -1.98 1.80 -2.27; Hf -3.41 -0.63 0.67; O -1.21 -2.35 -2.36; O -2.93 1.21 1.62; Al 0.37 -1.83 -3.08"}, "highest_top": {"distance_from_the_lowest_site_Å": 4.3, "film's_bonds_changed_since_then": {"broken": {"Al–O": 6, "Hf–O": 3}, "made": {"Al–O": 5, "Hf–O": 2}}, "neighbours_Å": "O 1.74, O 1.78, O 1.83, O 1.88", "guest's_Bader_charge_e": 2.57, "cell's_moment_μB": 0, "film's_strain_energy_eV": 7.18, "atoms_within_3.6_Å_of_the_guest_xyz": "O -0.83 -1.26 0.86; O -0.72 1.42 0.78; O 0.77 -1.36 -0.96; O 0.09 1.06 -1.55; O 1.54 0.19 2.04; Al -0.02 -0.63 -2.51; Al 0.55 1.69 1.95; O -1.83 -0.63 -1.86; Al -0.78 2.50 -0.80; Al -0.07 -2.82 0.28; O 1.65 2.35 0.79; Al -2.41 -0.96 1.52; O 2.77 0.66 -0.97; Al 2.52 -1.05 -1.28; Al -3.13 0.46 -1.22; O -2.48 2.14 -0.99; O -3.52 -0.34 0.30; O 1.45 -0.04 -3.29"}, "hops": [{"top_eV": 1.8, "neighbours_at_the_top_Å": "O 1.70, O 1.75, O 1.80, O 2.31, O 2.34", "next_site_eV": 1.14, "neighbours_there_Å": "O 1.75, O 1.76, O 1.79, O 1.81", "guest_moves_Å": 2.2, "film's_largest_move_Å": 1.2, "lesser_sites_passed": 2}, {"top_eV": 3.82, "top_is": "the highest point of a pull or a band, as no saddle converged", "neighbours_at_the_top_Å": "O 1.74, O 1.78, O 1.83, O 1.88", "next_site_eV": 1.03, "neighbours_there_Å": "O 1.76, O 1.79, O 1.83, O 1.95, O 2.10, O 2.27", "guest_moves_Å": 5.4, "film's_largest_move_Å": 2.7, "lesser_sites_passed": 5}, {"top_eV": 2.19, "neighbours_at_the_top_Å": "O 1.73, O 1.76, O 1.84, O 1.84, O 2.38", "next_site_eV": 0.97, "neighbours_there_Å": "O 1.81, O 1.82, O 1.91, O 1.97, O 2.00, O 2.02", "guest_moves_Å": 2.5, "film's_largest_move_Å": 1.3, "lesser_sites_passed": 2}, {"top_eV": 2.58, "neighbours_at_the_top_Å": "O 1.77, O 1.80, O 1.82, O 2.04, O 2.11, O 2.32", "next_site_eV": 1.98, "neighbours_there_Å": "O 1.79, O 1.79, O 1.83, O 1.87, O 1.91", "guest_moves_Å": 2.8, "film's_largest_move_Å": 0.9, "lesser_sites_passed": 1}, {"top_eV": 3.37, "top_is": "the highest point of a pull or a band, as no saddle converged", "neighbours_at_the_top_Å": "O 1.78, O 1.83, O 1.85, O 2.02, O 2.08, O 2.39", "next_site_eV": 1.03, "neighbours_there_Å": "O 1.75, O 1.79, O 1.82, O 1.90, O 1.94", "guest_moves_Å": 0.1, "film's_largest_move_Å": 1.3}, {"top_eV": 2.36, "neighbours_at_the_top_Å": "O 1.73, O 1.84, O 1.87, O 2.02, O 2.24, O 2.42", "next_site_eV": 1.86, "neighbours_there_Å": "O 1.75, O 1.75, O 1.77, O 1.86, O 2.02", "guest_moves_Å": 2.0, "film's_largest_move_Å": 1.1, "lesser_sites_passed": 3}], "film's_bonds_changed_at_the_end": {"broken": {"Al–O": 11, "Hf–O": 3}, "made": {"Al–O": 10, "Hf–O": 4}}, "lasting_change_in_the_film_eV": -0.99}}, "cell 2": {"search": "16 paths that a learned potential proposed, 574 pulls and 25 bands met 372 sites and 110 converged saddles, in 29,241 force calls, of which the last 3,400 gained little or nothing. It had gone on from a lower site that was found after it first ended.", "r²SCAN": {"lowest_site": {"film's_bonds_changed": {"broken": {"Al–O": 11, "Hf–O": 14}, "made": {"Al–O": 8, "Hf–O": 14}}, "neighbours_Å": "O 1.78, O 1.81, O 1.83, O 1.88, O 1.92", "guest's_Bader_charge_e": 2.59, "cell's_moment_μB": 0, "film's_strain_energy_eV": 7.19, "atoms_within_3.6_Å_of_the_guest_xyz": "O -0.79 0.97 -1.26; O 1.79 0.31 0.07; O -1.54 -0.74 0.66; O -0.27 1.12 1.49; O 0.11 -1.62 -1.03; Al -1.29 -0.08 2.36; Al 2.38 0.00 -1.52; Hf -1.71 -2.34 -0.57; Al -0.95 2.69 1.11; O -0.25 -1.55 2.78; Al -0.21 1.51 -2.84; O 1.51 0.78 -2.77; Hf -2.89 0.95 -1.48; O -2.61 -1.13 -1.87; O 0.28 3.47 -0.03; O 2.50 -1.72 -1.80; O 2.39 0.12 2.60; O -2.65 2.29 0.49; Al 3.33 0.46 1.13"}, "highest_top": {"distance_from_the_lowest_site_Å": 9.9, "film's_bonds_changed_since_then": {"broken": {"Al–O": 6, "Hf–O": 6}, "made": {"Al–O": 7, "Hf–O": 2}}, "neighbours_Å": "O 1.72, O 1.81, O 1.82, O 1.93, O 2.28, O 2.43", "guest's_Bader_charge_e": 2.59, "cell's_moment_μB": 0, "film's_strain_energy_eV": 8.12, "atoms_within_3.6_Å_of_the_guest_xyz": "O -1.32 0.88 -0.68; O 1.53 -0.53 0.81; O -1.06 -0.96 1.13; O 0.98 0.03 -1.67; O 0.07 -2.19 -0.61; O 0.51 2.34 0.36; Al 0.39 -1.11 2.18; Al -0.66 0.86 -2.29; Al 2.18 -1.03 -0.88; O -0.12 0.23 3.16; Hf -1.68 -2.75 0.13; O -2.65 -1.65 -1.22; Hf -3.32 0.34 -0.79; O 0.07 2.42 -2.50; Al 1.74 2.62 1.58"}, "hops": [{"top_eV": 4.24, "neighbours_at_the_top_Å": "O 1.73, O 1.78, O 1.84, O 1.93", "next_site_eV": 3.49, "neighbours_there_Å": "O 1.72, O 1.80, O 1.80, O 1.85", "guest_moves_Å": 2.9, "film's_largest_move_Å": 2.0, "lesser_sites_passed": 2}, {"top_eV": 4.36, "neighbours_at_the_top_Å": "O 1.68, O 1.75, O 1.77", "next_site_eV": 3.54, "neighbours_there_Å": "O 1.74, O 1.80, O 1.80, O 1.89", "guest_moves_Å": 2.2, "film's_largest_move_Å": 1.0, "lesser_sites_passed": 5}, {"top_eV": 4.1, "neighbours_at_the_top_Å": "O 1.70, O 1.75, O 1.77", "next_site_eV": 2.98, "neighbours_there_Å": "O 1.74, O 1.81, O 1.82, O 1.82", "guest_moves_Å": 0.8, "film's_largest_move_Å": 1.7}, {"top_eV": 4.27, "neighbours_at_the_top_Å": "O 1.77, O 1.79, O 1.96, O 1.96", "next_site_eV": 0.2, "neighbours_there_Å": "O 1.75, O 1.78, O 1.85, O 1.89, O 2.46", "guest_moves_Å": 3.7, "film's_largest_move_Å": 1.4, "lesser_sites_passed": 3}, {"top_eV": 3.05, "top_is": "the highest point of a pull or a band, as no saddle converged", "neighbours_at_the_top_Å": "O 1.71, O 1.74, O 1.83, O 2.39, O 2.40", "next_site_eV": 2.19, "neighbours_there_Å": "O 1.82, O 1.84, O 1.87, O 1.89, O 2.17", "guest_moves_Å": 1.7, "film's_largest_move_Å": 1.6, "lesser_sites_passed": 2}, {"top_eV": 4.56, "neighbours_at_the_top_Å": "O 1.72, O 1.81, O 1.82, O 1.93, O 2.28, O 2.43", "next_site_eV": 3.65, "neighbours_there_Å": "O 1.73, O 1.75, O 1.81, O 1.82, O 1.98", "guest_moves_Å": 1.9, "film's_largest_move_Å": 1.2, "lesser_sites_passed": 1}], "film's_bonds_changed_at_the_end": {"broken": {"Al–O": 6, "Hf–O": 5}, "made": {"Al–O": 8, "Hf–O": 2}}, "lasting_change_in_the_film_eV": 0.16}}}, "doubts": ["Some of these results are doubtful; see the notes after them."], "notes_on_the_results": {"doubts": ["The highest top in cell 1 is the highest point of a pull or a band, as no saddle converged, so it's rough, and more often too high than too low."]}, "run_times": ["further relaxations at one charge, in r²SCAN at the searches' cutoff, in our DFT code, 2 runs (113 atoms): 67 to 73 s each on one H100.", "a stretch of the search for hops, in r²SCAN at the searches' cutoff, in our DFT code, 8 runs (113 atoms): 319 to 1,034 s each on one H100.", "searches for saddles and their ends with a learned potential, and not DFT, 6 runs (113 atoms): 540 to 640 s each on one shared H100.", "saddles from proposed paths, in r²SCAN at the searches' cutoff, in our DFT code, 3 runs (113 atoms): 86 to 208 s each on one H100.", "bands that could complete a lower chain, in r²SCAN at the searches' cutoff, in our DFT code, 4 runs (113 atoms): 33 to 53 s each on one H100.", "single points in r²SCAN, with the search for lower states, in our DFT code, 9 runs (112 to 113 atoms): 161 to 505 s each on 8 vCPUs (AMD EPYC 9755).", "single points in r²SCAN, then r²SCAN+rVV10, then PBEsol, with the search for lower states, in our DFT code, 4 runs (113 atoms): 104 to 164 s each on 8 vCPUs (AMD EPYC 9755).", "single points in HSE06, then DD-PBE0, with the search for lower states, in our DFT code, 4 runs (113 atoms): 16 to 20 s each on one H100.", "relaxations of the film with the guest taken out, in r²SCAN at the searches' cutoff, in our DFT code, 3 runs (112 atoms): 419 to 898 s each on 4 vCPUs (AMD EPYC 9755).", "single point with r²SCAN, then the RPA, in our DFT code, 2 runs (113 atoms): 34 to 36 s each on one H100."]}